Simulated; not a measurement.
{"formula": "CrF3·2H2O", "space_group": "P2_1/c", "property": "Bader charges", "method": {"name": "r²SCAN+U+rVV10 (U = 1 eV on Cr), with Bader's analysis of the density", "program": "our DFT code", "known_error": "In our tests on over 100 crystals, our DFT code's and VASP's mean charges of an element differed by 0.01 e in the median, and by about 0.3 e at most, in perchlorates, where our DFT code's match a calculation with all the electrons."}, "notes": ["A Bader charge is not an oxidation state: in a salt it's usually smaller, and in an alloy it also counts how the atoms share the space.", "Our own script averages the atoms' charges, and gives any maximum of the density on a bond between two like atoms of a non-metal or metalloid to those atoms.", "The remaining notes are on the crystal's structure and ground state.", "In our tests on five chlorides and bromides, the gap in r²SCAN with a U was up to 1.5 eV too narrow. We have tested no fluoride, whose gap may be several eV too narrow.", "r²SCAN+U+rVV10 can choose the wrong magnetic order, or give one to a crystal that really has none."], "values": {"mean_charges_e": {"Cr": 2.05, "O": -1.24, "H": 0.66, "F": -0.74}, "mean_basin_volumes_Å3": {"Cr": 7.5, "O": 15.3, "H": 1.4, "F": 13.8}}, "structure": {"cell": {"a": 5.312, "b": 9.62, "c": 7.029, "beta": 108.09}, "sites": [["Cr", "2a", 0, 0, 0], ["Cr", "2d", 0.5, 0, 0.5], ["O", "4e", 0.1218, 0.1624, 0.8788], ["O", "4e", 0.2476, 0.6277, 0.0677], ["H", "4e", 0.2249, 0.1454, 0.7858], ["H", "4e", 0.2232, 0.2319, 0.9761], ["H", "4e", 0.2518, 0.6292, 0.2093], ["H", "4e", 0.2571, 0.7251, 0.0257], ["F", "4e", 0.2561, 0.6165, 0.4427], ["F", "4e", 0.2365, 0.0527, 0.2557], ["F", "4e", 0.3903, 0.1497, 0.6303]], "relaxed_in": "r²SCAN+U+rVV10 (U = 1 eV on Cr)", "starting_structure": "a guess, made by putting other elements into another crystal's structure, and relaxing or resizing it with learned potentials"}, "ground_state": {"method": "r²SCAN+U+rVV10", "program": "our DFT code", "energy_above_hull_meV_per_atom": 0, "magnetic_order": "antiferromagnetic"}, "run_times": {"this_property": ["Our DFT code, r²SCAN+U+rVV10 single point with Bader charges (40 atoms, 120 k-points, spin-polarised): 1.7 min on 16 vCPUs (Intel Xeon)."]}}